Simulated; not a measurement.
{"formula": "FrZnCmS3", "space_group": "Cmcm", "property": "orbital make-up of the electronic states", "method": {"name": "r²SCAN+rVV10, with Löwdin's projections of the states", "program": "our DFT code", "known_error": "In our tests on 61 crystals, our DFT code and VASP agreed within 0.05 eV on a centre and 1 point on a share nine times in ten, but another choice of orbitals often changes a share by 10 to 60% of itself, and typically moves a centre by 0.1 eV, or by 0.3 for an early metal's d and 0.7 for a metal's p."}, "notes": ["Our DFT code projects the states on free atoms' orbitals, made orthogonal by Löwdin's method, and our own script averages over energy, so counts and shares are approximate.", "A shell's centre is the mean energy of the middle 80% of its filled states, over all its element's atoms, and its marks are the means around their 10% and 90% points. Its count includes its share of the bonds, so a formally empty shell has one too.", "In our tests against measurement (in arXiv:1505.05245 and arXiv:2007.11150), r²SCAN put the d states of Zn and Cd 1.6 to 3.2 eV too high.", "In reality the 5f states of Cm are much changed by spin–orbit coupling and by correlation, which are left out, so their figures are only a rough guide.", "The shares of the highest filled and the lowest empty state are means over any states that are degenerate with them. Those within 0.3 eV can differ, since a flatter band nearby can outweigh that state.", "The rest of the states lies in shells that aren't named, such as most elements' outer s, or in no orbital, as between the atoms. Most metals' empty p shells aren't projected on, so their neighbours' counts and shares take in part of that weight.", "The d shell of Cm is wide enough to take in part of the neighbours' states, so its weight in the filled states can be too high.", "The remaining notes are on the crystal's structure and ground state.", "Nearly all the compounds of Cm and Fr from which the hull is built are copies of like elements' compounds, so a missing competing phase is likelier than usual.", "The gap in r²SCAN+rVV10 is typically 20 to 30% too narrow, by our tests.", "With spin–orbit coupling a gap in r²SCAN+rVV10 is usually too narrow, so it needn't be nearer the real one than the gap without.", "r²SCAN+rVV10 can choose the wrong magnetic order, or give one to a crystal that really has none."], "caution": "The crystal's structure or ground state is in some doubt; see the notes after the results.", "structure": {"cell": {"a": 4.062, "b": 15.562, "c": 10.731}, "sites": [["Fr", "4c", 0, 0.2623, 0.25], ["Zn", "4c", 0, 0.5417, 0.25], ["Cm", "4a", 0, 0, 0], ["S", "4c", 0, 0.9523, 0.25], ["S", "8f", 0, 0.3847, 0.564]], "relaxed_in": "r²SCAN+rVV10", "starting_structure": "a guess, made by putting other elements into another crystal's structure, with its cell estimated from like compounds, by learned potentials and a fit to DFT's volumes"}, "values": {"filled_shells": {"Zn 3d": {"electrons_per_atom": 10.0, "centre_eV": -6.14, "lower_mark_eV": -6.4, "upper_mark_eV": -5.8}, "Cm 6d": {"electrons_per_atom": 2.0, "centre_eV": null, "lower_mark_eV": null, "upper_mark_eV": -1.1}, "Cm 5f": {"electrons_per_atom": 7.2, "centre_eV": -1.92, "lower_mark_eV": -2.3, "upper_mark_eV": -0.9}, "S 3p": {"electrons_per_atom": 4.9, "centre_eV": -1.73, "lower_mark_eV": -3.9, "upper_mark_eV": -0.4}}, "shares_within_0.3_eV_of_the_valence_band_top_percent": {"S 3p": 78, "Cm 5f": 16, "Zn 3d": 1, "Cm 6d": 1, "the rest": 3}, "shares_within_0.3_eV_of_the_conduction_band_bottom_percent": {"Cm 5f": 67, "Cm 6d": 17, "S 3p": 4, "the rest": 12}, "shares_of_the_highest_filled_state_percent": {"S 3p": 80, "Cm 5f": 16, "Zn 3d": 2, "the rest": 2}, "shares_of_the_lowest_empty_state_percent": {"Cm 5f": 57, "S 3p": 5, "the rest": 38}}, "ground_state": {"method": "r²SCAN+rVV10", "program": "our DFT code", "energy_above_hull_meV_per_atom": 0, "magnetic_order": "antiferromagnetic"}, "notes_on_the_results": {"notes": ["Part of Cm 6d lies far down, among the s bands, which pull its lower mark down to −11.8 eV, and can pull its centre too, which comes out at −3.84 eV, so neither is given as a value.", "Energies are from the valence-band top, and states are counted down to −12 eV, or −17 for Zn 3d, Cm 6d and S 3p. A shell may have gaps between its marks, so its centre is a mean and needn't be a level. Weight in a distant band can pull a mark far out, and the centre too.", "The remaining notes are on the crystal's structure and ground state.", "The ground state's band edges weren't searched for again with spin–orbit coupling, so its gap with that may be too wide."]}, "run_times": {"this_property": ["Our DFT code, r²SCAN+rVV10 single point with density of states (24 atoms, 48 k-points, 294-point k-mesh for the density of states, spin-polarised): 5.7 min on 16 vCPUs (Intel Xeon)."]}}